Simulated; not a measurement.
{"fragment": "CNH2", "formula": "CH2N", "face": "δ-Ni₂Si(100)", "about": "Part of a network of reactions for the thermal atomic layer deposition of Ni2Si on itself. The slab was cut from the crystal at rev-vdW-DF2's lattice (a = 5.016, b = 3.715, c = 7.040 Å), and is 6.9 Å thick, with its lowest 44% of atoms held and Ni outermost. In rev-vdW-DF2 it had the lowest surface energy, by only 1 to 3%, of 57 endings of 9 low-index faces that aren't polar, each in its smallest cell, at chemical potentials midway between those of the film's equilibria with its two neighbouring solids. In rev-vdW-DF2's tests of this slab with Cl, CO and an adatom, a finer k-mesh than the energies' moved an energy of adsorption by up to 0.007 eV (0.5%), a wider cell (where the site was the same) by 0.009 eV (0.7%), and more held layers by 0.07 eV (5.0%), where the percentages are of those energies' mean size. The film is taken to be this form of the crystal, though it may grow in another, or be amorphous.", "method": "Plane-wave PAW DFT. rev-vdW-DF2 made the structures and vibrations, from starts that learned potentials proposed, and r²SCAN+rVV10, optB88-vdW and RPBE are single points on those structures. optB88-vdW is close kin to rev-vdW-DF2, so their agreement shows little, and RPBE has no dispersion, so it binds large fragments too weakly. A star marks what is adsorbed. Each fragment is alone in its cell on a clean face, where a film that grows is crowded and rough. Energies are electronic, with no zero-point energy unless they say so. The slab is Ni48Si24, with its lowest 32 atoms held, in a cell of 1.05 nm² by 22.5 Å, with a dipole correction. Its k-mesh is 2×2 shifted for structures and 3×3 for energies, which are extrapolated from a Gaussian smearing of 0.2 eV. Each energy had a search for lower electronic states. rev-vdW-DF2's also tested for a magnet, and the other methods have spin only where it found one. Free molecules and solids were relaxed in rev-vdW-DF2 too, in cells and meshes of their own, and each method has one cutoff for them and the slab. Atoms count as bonded within 1.22 times the sum of their covalent radii plus 0.1 Å, and hollows of different stacking aren't told apart. Wavenumbers are with the slab held still, so by the reduced mass the stretch of a bond to one of its atoms is too low, by up to about half where that atom is much the lighter.", "search": "The learned potential PET-MAD relaxed 40 starts, which were made by docking it at random sites. It then tried 16 changes to the lowest. Another learned potential relaxed 96 more starts. DFT relaxed 5 of the proposed structures.", "known_errors": ["Against 9 binding energies of H, O and small molecules on Ru, Rh and Ir, derived from measurements, the mean absolute error was 0.33 eV (29% of the mean size) in rev-vdW-DF2, 0.49 (43%) in r²SCAN+rVV10, 0.33 (29%) in optB88-vdW and 0.29 (25%) in RPBE. In rev-vdW-DF2, all of them were too strong. RPBE's error is mostly that of NH₃ and two alkanes, which it binds too weakly or not at all. In rev-vdW-DF2, 7 differences between them of over 0.2 eV (0.61 on average) were 25% off, and 100% had the right sign. So rev-vdW-DF2 missed our pass mark (0.2 eV and 25%, with differences under 50% off and 85% right in sign). Trends between faces are barely tested. No measured case had a halogen, a precursor or a large ligand, or was on Mo or a compound.", "A random 75 early fragments were searched again, about three times as hard and from another seed. In rev-vdW-DF2 that found a state over 0.1 eV lower (3% of a mean formation energy) in 6 of them, by at most 0.8 eV. The larger ones among them had had about 50 to 65 starts on PET-MAD, where later ones have 112."], "formation_energy_eV": {"reaction": "CH4(g) + NH3(g) → CNH2* + 2.5 H2(g)", "rev-vdW-DF2": 1.71, "r²SCAN+rVV10": 1.75, "optB88-vdW": 1.81, "RPBE": 2.52, "range": "0.81 eV, 42% of their mean size (0.10 eV without RPBE)", "signs": "agree"}, "in_rev-vdW-DF2": {"bonded": "C to 3 Ni and 1 Si; N to 1 Ni", "bonds_to_the_slab_Å": {"C1–Ni(s)": [1.88, 1.97, 2.05], "C1–Si(s)": [1.91], "N2–Ni(s)": [2.03]}, "own_bonds_Å": {"C1–N2": 1.42, "N2–H3": 1.02, "N2–H4": 1.02}, "bader_charge_e": -0.85, "bader_charges_e": {"C1": -0.62, "N2": -1.03, "H3": 0.4, "H4": 0.4}, "work_function_eV": {"clean": 4.95, "with_it": 4.15}, "d_band_centre_of_the_bonded_atoms_when_clean_eV": -1.52, "largest_move_of_a_slab_atom_Å": 0.29, "wavenumbers_cm-1": "137 256 341 398 513 585 767 1080 1123 1559 3350 3439", "poses_and_their_eV_above_it_on_the_structures_mesh": [["C to 3 Ni and 1 Si; N to 1 Ni", 0.0], ["C to 2 Ni and 1 Si", 0.05], ["C to 2 Ni", 0.07], ["C to 1 Ni and 1 Si", 0.08]], "structure_Å": "C1 0.00 0.00 0.50; N2 -0.69 0.33 1.70; H3 -0.18 0.90 2.38; H4 -1.20 -0.44 2.14; Ni(s) -0.80 -0.81 -1.20; Si(s) 0.90 0.98 -0.86; Ni(s) -1.47 1.24 0.05; Ni(s) 1.24 -1.34 0.03"}, "run_times": ["a search for a fragment's poses with the learned potential PET-MAD (76 atoms): 172 s on 16 vCPUs (AMD EPYC).", "relaxations with a learned potential, and not DFT (76 atoms): 8 s on one shared H100.", "rev-vdW-DF2 relaxation of a slab, 6 runs (72 to 76 atoms): 23 to 81 s each on 16 vCPUs (AMD EPYC, Intel Xeon).", "rev-vdW-DF2 single point on a slab, with a search for lower electronic states, 4 runs (72 to 76 atoms): 21 to 512 s each on 16 vCPUs (AMD EPYC, Intel Xeon).", "r²SCAN+rVV10 single point on a slab, with a search for lower electronic states, 2 runs (72 to 76 atoms): 89 to 145 s each on 16 vCPUs (AMD EPYC).", "optB88-vdW single point on a slab, with a search for lower electronic states, 2 runs (72 to 76 atoms): 32 to 44 s each on 16 vCPUs (AMD EPYC).", "RPBE single point on a slab, with a search for lower electronic states, 2 runs (72 to 76 atoms): 26 to 28 s each on 16 vCPUs (AMD EPYC).", "rev-vdW-DF2 force constants of an adsorbate by finite differences in the DFT code (76 atoms): 333 s on 16 vCPUs (AMD EPYC)."]}